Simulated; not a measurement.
{"formula": "Sc8Te", "space_group": "P-62m", "property": "electric field gradients and quadrupole couplings", "method": {"name": "r²SCAN", "program": "dft", "known_error": "In our tests on 74 crystals, 83 quadrupole couplings of various elements lay typically 10% from the measured ones, and within 25% four times in five, though small ones can be far off."}, "notes": ["The gradients are for atoms at rest. Vzz is the tensor's principal value of largest size. A coupling is the size of eQVzz/h, for the isotope's tabulated quadrupole moment Q (Stone, IAEA, INDC(NDS)-0833, 2021). A site's number counts its element's sites in the structure's order.", "Spin–orbit coupling is left out, which can move the gradients at and beside Te. In our tests it moved some heavy elements' by next to nothing, and Bi's in Bi₂Se₃ by over half."], "caution": "Some of these results are doubtful; see the notes after them.", "structure": {"cell": {"a": 8.477, "c": 3.535}, "sites": [["Sc", "2c", "1/3", "2/3", 0], ["Sc", "3f", 0.2801, 0, 0], ["Sc", "3g", 0.6141, 0, 0.5], ["Te", "1b", 0, 0, 0.5]], "relaxed_in": "r²SCAN", "starting_structure": "a guess, made by putting other elements into another crystal's structure, and relaxing or resizing it with learned potentials"}, "values": {"sites": {"Sc1": {"Vzz_1e21_V_per_m2": -0.7, "asymmetry": 0.0, "Vzz_axis": "along c", "isotope": "45Sc", "quadrupole_coupling_size_MHz": 3.7, "highest_NQR_line_MHz": 0.793}, "Sc2": {"Vzz_1e21_V_per_m2": -0.44, "asymmetry": 0.28, "Vzz_axis": "at right angles to c", "isotope": "45Sc", "quadrupole_coupling_size_MHz": 2.32, "highest_NQR_line_MHz": 0.493}, "Sc3": {"Vzz_1e21_V_per_m2": -3.9, "asymmetry": 0.52, "Vzz_axis": "along c (towards a neighbouring Sc)", "isotope": "45Sc", "quadrupole_coupling_size_MHz": 20.7, "highest_NQR_line_MHz": 4.32}, "Te": {"Vzz_1e21_V_per_m2": -17.2, "asymmetry": 0.0}}}, "ground_state": {"method": "r²SCAN", "program": "dft", "energy_above_hull_meV_per_atom": 12, "magnetic_order": "none"}, "notes_on_the_results": {"notes": ["At Te, a coarser mesh of k-points may change the gradient by up to a quarter, or by 0.04 × 10²¹ V/m² where it is small."]}, "run_times": {"this_property": ["r²SCAN single point with electric field gradients (9 atoms, 2,300 k-points): 17 s on 16 vCPUs (AMD EPYC).", "r²SCAN single point with electric field gradients (9 atoms, 1,152 k-points): 42 s on 4 vCPUs (AMD EPYC).", "Together these used 7.3 vCPU-minutes."]}}